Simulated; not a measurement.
{"formula": "CaGeTe2", "space_group": "Pm", "property": "band gap", "method": {"name": "HSE06, without phonons or spin–orbit coupling, but for the values that name the coupling", "program": "dft", "known_error": "In our tests on 150 semiconductors to which it gave 1 to 4 eV, HSE06 missed the measured gap by 0.3 eV on average, and was up to about 1 eV too narrow in ionic ones."}, "notes": ["HSE06's band edges were sought on its k-mesh, at points where the ground state's bands lie at or near their edges, and where its own levels pointed to a narrower gap. So a place that symmetry doesn't fix is usually taken from those bands, and is only rough.", "The change that spin–orbit coupling makes to the gap is from HSE06 made self-consistent with it.", "In our tests on 16 gaps under 4 eV, HSE06 with the coupling was 0.2 eV narrower than measured on average, and it can be 1 eV narrower in an ionic crystal.", "Coordinates of k are in the reciprocal axes of the conventional cell."], "structure": {"cell": {"a": 4.486, "b": 4.326, "c": 6.294, "beta": 92.11}, "sites": [["Ca", "1a", 0, 0, 0], ["Ge", "1b", 0.4257, 0.5, 0.5452], ["Te", "1a", 0.0147, 0, 0.5034], ["Te", "1b", 0.4964, 0.5, 0.988]], "relaxed_in": "r²SCAN+rVV10", "starting_structure": "a calculated one from the Alexandria database"}, "values": {"band_gap_eV": 1.32, "gap_type": "indirect", "valence_top_at": "zone-boundary point k = (0.5, 0, 0)", "conduction_bottom_at": "near k = (0.48, 0.04, 0.44)", "least_direct_gap_eV": 1.39, "least_direct_gap_at": "near k = (0.48, 0.04, 0.44)", "band_gap_with_spin_orbit_eV": 1.13, "least_direct_gap_with_spin_orbit_eV": 1.19}, "ground_state": {"method": "r²SCAN+rVV10", "program": "dft", "energy_above_hull_meV_per_atom": 47, "band_gap_eV": 1.09, "band_gap_with_spin_orbit_eV": 0.92, "magnetic_order": "none"}, "run_times": {"this_property": ["HSE06 single point with band energies, 2 runs (4 atoms, bands at 3 k-points): 18 s (144 k-points) and 39 s (32 k-points) on 16 vCPUs.", "HSE06+SOC single point with band energies (4 atoms, 32 k-points, bands at 3 k-points): 65 s on 16 vCPUs (Intel Xeon).", "Together these used 33 vCPU-minutes."]}}